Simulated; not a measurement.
{"formula": "Ba2LaVO6", "space_group": "Fm-3m", "property": "refractive index and optical absorption", "method": {"name": "r²SCAN by independent particles, moved to HSE06's gap, without excitons, local fields, phonons or spin–orbit coupling", "program": "dft", "known_error": "In our tests on 54 crystals with direct gaps over 1.2 eV, it missed the refractive index measured below the gap by 3% on average, while Abbe numbers were about a quarter too high, and absorption near the edge was often only half the measured."}, "notes": ["r²SCAN misplaces the f levels of La, so the transitions from or to them are unreliable.", "The onsets share the error of HSE06's gap. In our tests on 25 oxides of early transition metals to which it gave 2 to 4 eV, HSE06 missed the measured gap, mostly an edge of absorption, by 0.4 eV on average, and was usually too wide.", "The remaining notes are on the crystal's structure and ground state.", "The gap in r²SCAN is typically 20 to 30% too narrow, by our tests."], "structure": {"cell": {"a": 8.476}, "sites": [["Ba", "8c", 0.25, 0.25, 0.25], ["La", "4a", 0, 0, 0], ["V", "4b", 0.5, 0.5, 0.5], ["O", "24e", 0.2774, 0, 0]], "relaxed_in": "r²SCAN", "starting_structure": "a calculated one from the Materials Project"}, "values": {"refractive_index_at_long_wavelengths": 2.23, "electronic_permittivity": 4.98, "refractive_index_at_589_nm": 2.34, "abbe_number": 14, "onset_of_direct_absorption_at_1_per_μm_eV": 3.18, "onset_above_band_gap_eV": 0.25, "onset_of_direct_absorption_at_10_per_μm_eV": 3.64, "direct_absorption_at_589_nm_per_μm": 0, "efficiency_of_an_ideal_solar_cell_0.5_μm_thick_by_direct_absorption_percent": 3.1}, "ground_state": {"method": "r²SCAN", "program": "dft", "energy_above_hull_meV_per_atom": 157, "magnetic_order": "none"}, "notes_on_the_results": {"notes": ["Every transition is moved up by 1.04 eV, which makes the least direct gap 2.97 eV, as in HSE06. The band gap in HSE06 is 2.92 eV, and without phonons nothing is absorbed between the two.", "The transition across r²SCAN's least direct gap, at X, is forbidden or nearly so: its Kane energy 2|p|²/m is under 0.01 eV. The first transition at that point whose mean Kane energy is 1 eV or more lies 1.07 eV higher.", "Up to 10 eV, the mean ε₂, smoothed by 0.1 eV, has peaks of 10 at 4.4 eV, 5.5 at 6.6 eV, 6.6 at 7.5 eV and 6.7 at 8.6 eV.", "Sunlight (AM1.5G) offers 2.3 mA/cm² above the band gap of 2.92 eV, of which a film 500 nm thick on a mirror, with no reflection at its front, absorbs 1.3. With only the radiative loss of a perfect absorber with that gap, a film's efficiency would be 3.1%."]}, "run_times": {"this_property": ["HSE06 single point (10 atoms, 4×4×4 k-mesh): 9 s on 16 vCPUs (AMD EPYC).", "r²SCAN single point with independent-particle optics (10 atoms, 5×5×5 k-mesh, 100 bands, k·p interpolation between the k-points): 45 s on 4 vCPUs (AMD EPYC).", "r²SCAN single point with independent-particle optics (10 atoms, 5×5×5 k-mesh, 1 k-point for the optics, 43 empty bands): 7 s on 4 vCPUs (AMD EPYC).", "Together these used 5.9 vCPU-minutes."]}}